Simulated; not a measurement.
{"property": "migration barrier of a dopant or an impurity", "host": "TaC", "host_structure": "rock-salt", "guest": "H", "defect": "interstitial H", "definition": "The highest point of the lowest path that was found on which the guest can travel without end in at least one direction, counted from the defect's lowest form (a form is a relaxed local minimum). As for diffusion in equilibrium, the path needn't pass through that form, though a guest that starts there has to get out of it first. The guest may take a host atom's site while that atom stays beside it (within 3.3 Å for the lowest form, unless the path has a lower one, and about 4.7 Å on the way). It leaves out the energy to form the defect, and any trapping at others.", "method": "Plane-wave PAW DFT in our DFT code, on the host's r²SCAN lattice, with the supercell fixed and all atoms free. Forms were relaxed from many starts and joined by climbing-image elastic bands, in r²SCAN at 420 eV, in 128 sites with 2×2×2 k-points. In all it took 28 relaxations and 24 bands in r²SCAN. r²SCAN's barrier is from single points on the deciding structures, at 520 eV with 4×4×4 k-points. It has no spin polarisation. There is no zero-point, thermal, spin–orbit or added dispersion term.", "known_errors": "r²SCAN missed 13 measured barriers of H, C, N and O in elemental metals by 0.18 eV on average (at worst 0.60 too high). No compound was checked. The search can miss a lower form or path. A second one, with other random starts and twice the effort, moved 3 of 97 barriers by over 0.1 eV. VASP, on the same structures, came within 0.02 eV of 18 r²SCAN barriers of closed-shell defects in hosts with a gap, on average, and 0.11 at worst.", "migration_barrier_eV": {"r2SCAN": 0.46}, "r2SCAN_barrier_is_for_travel": "in all three dimensions", "directions": {"about": "These are r²SCAN's as relaxed, and those by extent count from form A. Directions and planes are in the conventional cell, and stand for their equivalents, which together may span more dimensions than one path does. All but the lowest had a lighter search, and so are upper bounds.", "r2SCAN_barriers_by_extent_of_travel_eV": {"in all three dimensions": 0.46}}, "path": {"about": "Structures and energies here are r²SCAN's as relaxed, before the final single points, and energies count from form A. A letter stands for all of a form's copies by symmetry, and a hop may be taken either way. Up to five of the lowest forms are listed, with those on the path. Other atoms than those named may lie well off their sites.", "forms": {"A": {"r2SCAN_energy_eV": 0.0, "is": "H between the sites. Nearest to the guest are 1 C at 1.13 Å and 3 Ta at 2.00 Å."}, "B": {"r2SCAN_energy_eV": 0.38, "is": "H between the sites. Nearest to the guest are 4 Ta at 1.91 to 1.92 Å and 4 C at 2.02 Å."}}, "hops": [{"hop": 1, "between": ["B", "A"], "largest_moves": "H by 0.8 Å", "r2SCAN_energies_along_it_eV": [0.38, 0.41, 0.46, 0.07, 0.0], "is_the_highest": true}, {"hop": 2, "between": ["A", "A"], "largest_moves": "H by 1.2 Å", "r2SCAN_energies_along_it_eV": [0.0, 0.11, 0.21, 0.11, 0.0]}], "a_sequence_of_hops_that_repeats": [1, 1, 2], "at_the_highest_saddle": "Nearest to the guest are 1 C at 1.62 Å and 3 Ta at 1.86 Å."}, "r2SCAN_as_relaxed_by_sites_in_the_supercell_eV": {"128": 0.46}, "structures": {"about": "The cells are the host's r²SCAN ones. The atoms are those within 4.5 Å of the guest, in Å from it, as r²SCAN relaxed them. The saddle needn't lie beside the lowest form.", "space_group": "Fm-3m (225)", "conventional_cell_ang": [[4.462, 0.0, 0.0], [0.0, 4.462, 0.0], [0.0, 0.0, 4.462]], "supercell_ang": [[0.0, 8.924, 8.924], [8.924, 0.0, 8.924], [8.924, 8.924, 0.0]], "lowest_form": ["H 0.00 0.00 0.00", "C 0.65 -0.65 -0.65", "Ta 0.66 -0.66 1.76", "Ta 0.66 1.76 -0.67", "Ta -1.76 -0.66 -0.66", "C 0.62 1.60 1.60", "C -1.61 -0.62 1.60", "C -1.61 1.60 -0.63", "Ta -1.60 1.60 1.60", "Ta 0.62 -2.90 -0.62", "Ta 0.62 -0.62 -2.90", "Ta 2.90 -0.62 -0.62", "C 2.86 -0.62 1.62", "C 2.86 1.62 -0.62", "C 0.62 -2.86 1.62", "C -1.62 -2.86 -0.62", "C 0.62 1.62 -2.86", "C -1.62 -0.62 -2.86", "Ta 2.83 1.61 1.61", "Ta -1.61 -2.84 1.61", "Ta -1.61 1.61 -2.84", "C 0.62 -0.62 3.88", "C 0.62 3.88 -0.62", "C -3.88 -0.62 -0.62", "C 2.84 -2.85 -0.62", "C 2.84 -0.61 -2.85", "C 0.61 -2.85 -2.85", "Ta -1.61 -0.62 3.85", "Ta -1.61 3.85 -0.62", "Ta -3.85 -0.61 1.60", "Ta -3.85 1.60 -0.61", "Ta 0.61 3.85 1.61", "Ta 0.61 1.61 3.85", "Ta 2.85 -2.85 1.62", "Ta 2.85 1.62 -2.85", "Ta -1.62 -2.85 -2.85", "C -1.61 1.61 3.84", "C -1.61 3.84 1.61", "C -3.84 1.61 1.61"], "highest_saddle": ["H 0.00 0.00 0.00", "C -0.93 -0.93 -0.93", "Ta -0.87 -0.87 1.39", "Ta 1.39 -0.87 -0.87", "Ta -0.87 1.39 -0.87", "C 1.39 1.39 -0.88", "C 1.39 -0.88 1.39", "C -0.88 1.39 1.39", "Ta 1.38 1.38 1.38", "Ta -0.86 -0.86 -3.10", "Ta -3.10 -0.86 -0.86", "Ta -0.86 -3.10 -0.86", "C -3.10 -0.87 1.37", "C 1.37 -0.87 -3.10", "C 1.37 -3.10 -0.87", "C -0.87 -3.10 1.37", "C -0.87 1.37 -3.10", "C -3.10 1.37 -0.87", "Ta -3.09 1.37 1.37", "Ta 1.37 -3.09 1.37", "Ta 1.37 1.37 -3.09", "C 3.60 -0.87 -0.87", "C -0.87 -0.87 3.60", "C -0.87 3.60 -0.87", "Ta 1.37 -0.87 3.60", "Ta -0.87 1.37 3.60", "Ta 3.60 -0.87 1.37", "Ta 3.60 1.37 -0.87", "Ta 1.37 3.60 -0.87", "Ta -0.87 3.60 1.37", "C 1.37 1.37 3.60", "C 3.60 1.37 1.37", "C 1.37 3.60 1.37", "C -3.10 -3.10 -0.87", "C -0.87 -3.10 -3.10", "C -3.10 -0.87 -3.10"]}, "warnings_in_any_run_including_those_set_aside": {"cutoff_below_recommended": "The cutoff of 420 eV is below the recommended 500 eV.", "neb_end_point": "The first end point is at least 0.379 eV higher than another geometry on the same side of the energy maximum, so the barrier from this end point is underestimated."}, "run_times": ["a stretch of the search, which is many r²SCAN relaxations and elastic bands, in our DFT code, 3 runs (129 atoms): 1,281 to 6,307 s each on 16 vCPUs (AMD EPYC).", "r²SCAN single point, at the higher cutoff and on the finer mesh, in our DFT code, 3 runs (129 atoms): 334 to 411 s each on 16 vCPUs (AMD EPYC)."]}